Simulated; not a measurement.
{"title": "PH₃(g) → PH₂* + H*, at the two atoms of one dimer (bare C and bare C) on otherwise H-covered diamond(001)-2×1", "sort": "dissociative adsorption", "process": "epitaxy on diamond from the vapour, or its doping, pretreatment or contamination", "equation": "PH₃(g) → PH₂* + H*", "surface": "H-covered diamond(001)-2×1: rows of dimers, eight to a cell. Each dangling bond bears H, except at the reacting site. The site is the two atoms of one dimer (C and C), which are bare. What it costs to uncover a site isn't counted. In the equation, * marks a group on the surface.", "molecules": ["phosphine"], "series": [{"series": "dissociative adsorption, as the crystal changes (reaction: PH₃(g) → PH₂* + H*; face: (001)-2×1; cover of the other sites: H; site: the two atoms of one dimer)", "what_changes": "the crystal", "here": "diamond, at the two atoms of one dimer (bare C and bare C)"}, {"series": "dissociative adsorption, as the reaction changes (crystal: diamond; face: (001)-2×1; cover of the other sites: H; at the two atoms of one dimer (bare C and bare C))", "what_changes": "the reaction", "here": "PH₃(g) → PH₂* + H*"}, {"series": "dissociative adsorption, as the face changes (reaction: PH₃(g) → PH₂* + H*; crystal: diamond; cover of the other sites: H)", "what_changes": "the face", "here": "(001)-2×1, at the two atoms of one dimer (bare C and bare C)"}], "method": {"slab": "The slab has 7 atomic layers, and was built at the bulk's r²SCAN+rVV10 lattice constants. Its lowest two layers are held, as is the underside's ending of H on dimers. The top's reconstruction and cover were chosen, and weren't tested against others. For this record DFT relaxed all but the 48 held atoms of the slab's 142 (C₁₁₂H₃₀), in a periodic cell of 10.06 by 10.06 Å at 90° (1.01 nm²) that is 22.5 Å high.", "dft": "Plane-wave PAW DFT in our DFT code, with a cutoff of 510 eV (around which the plane waves fade out), a 2×2 mesh of k-points shifted from Γ by 0.5 and 0.5 of a step, Gaussian smearing of 0.02 eV and a dipole correction. Each gas is one molecule in a box, at the same cutoff. Structures were converged on r²SCAN+rVV10's own forces, to 0.03 eV/Å unless a doubt says otherwise, by our optimiser, in which a learned potential only chooses the next point. Each energy is then a single point with a search for lower electronic states, magnetic ones included. The values in HSE06-D3(BJ), rev-vdW-DF2 and RPBE are such single points on r²SCAN+rVV10's structures, and not those methods' own minima or saddles. RPBE has no dispersion term, so can put a state that dispersion binds, as it does a large adsorbed molecule, far too high.", "search": "Paths were searched with the potential PET-MAD (PET-MAD-S 1.6, learned from r²SCAN without spin), with D3(BJ) added. From 2 choices of reacting atoms it relaxed 115 poses with the bonds half made, tried to climb from 11 of them to saddles, and drove the bonds from 10 other starts, and found 7 paths, repeats included. 2 of the lowest paths were then tried in DFT. The record gives one that runs downhill from the gas if there is one, and otherwise the lowest, preferring those without side reactions. Each saddle has a negative curvature in DFT, and was followed down on both sides. A lower path, or another reaction altogether, may exist. Any barrier between the gas and the path's start wasn't searched for in DFT.", "clusters": "A value “on a cluster” is the slab's in HSE06-D3(BJ), plus the named method's less HSE06-D3(BJ)'s on C9H15P, which is cut from each structure around the reacting atoms, with H on its 12 cut bonds. A gas is its own cluster. Those runs are our DFT code's, all-electron and scalar-relativistic, with the functionals in x2c-TZVPPall with added diffuse functions, and with no counterpoise correction. CCSD(T) is on restricted Hartree–Fock orbitals, with a frozen core and frozen natural orbitals, in x2c-TZVPPall, and MP2 adds the step to x2c-QZVPPall with diffuse functions, without extrapolating. Whatever the cluster leaves out, such as most of a molecule's binding by dispersion, stays the hybrid's. As a test of the cut, the change from r²SCAN+rVV10 to HSE06-D3(BJ) in the reaction energy differs by 0.08 eV between cluster and slab, or 2% of that value.", "zero_point_terms": "They are harmonic, from the vibrations of 10 atoms at and around the reacting bonds, with all the others held. Each is for r²SCAN+rVV10's own states, and needn't suit a method whose value is between others.", "warnings": "The optimiser's points go through the program's interface for dynamics, which can warn of a trajectory's energy whenever the search jumps to an unrelated structure. A real change of electronic state at a given structure shows against its single point, and is then listed as a doubt."}, "known_errors": ["This sort of step missed our check against measurements. Against 3 measured activation energies of hydrides' and HCl's sticking on Si(001) and Ge(001), with zero-point terms added and the lowest of our mechanisms for each, r²SCAN+rVV10 was off by 0.33 eV on average (98% of their mean size), and too low in each. On the same structures the error was 0.26 eV (77%) in HSE06-D3(BJ), 0.21 eV (62%) in rev-vdW-DF2, 0.19 eV (57%) in RPBE. An apparent activation energy of sticking is only a rough measure of the saddle's energy from the gas.", "In 94 random steps of this kind, a second search with two to four times the tries found a path more than 0.1 eV lower, or one with no barrier, in 6, where barriers averaged 1.0 eV. Six slower ones hadn't ended, and neither search can find a mechanism that wasn't among its routes.", "On our structures, mostly of non-metals, VASP's single points repeated 133 of r²SCAN+rVV10's barriers to 0.008 eV on average (1% of their mean size), and 159 reaction energies to 0.012 eV (1%). A finer k-mesh moved such values by under 0.01 eV on average (under 1%), and by 0.17 eV at most.", "Energies are electronic ones, extrapolated to no smearing, with no zero-point, thermal or entropy terms and no spin–orbit coupling. They hold for this slab and coverage, and the slab's size wasn't varied for this case."], "doubts": ["Some of these results are doubtful; see the notes after them."], "reacting_bonds": {"site_and_mechanism": "PH₂ goes to a surface C atom and H to the other", "bonds_to_form": ["P143–C7", "H144–C6"], "bonds_to_break": ["P143–H144"]}, "outcome": "One saddle was found on the path.", "values": [{"quantity": "barrier", "definition": "The energy of the saddle less that of the adsorbed complex. The path itself starts 0.03 eV above the latter, and no barrier between those two was calculated.", "eV": {"r²SCAN+rVV10": 0.24, "CCSD(T) on a cluster": null, "HSE06-D3(BJ)": 0.34, "rev-vdW-DF2": 0.28, "RPBE": 0.41, "ωB97M-V on a cluster": null}, "agreement": "The slab's 3 methods with dispersion span 0.10 eV, or 42% of r²SCAN+rVV10's value.", "zero_point_term_to_add_eV": {"r²SCAN+rVV10": -0.11}}, {"quantity": "saddle's energy from the gas", "definition": "The energy of the saddle less that of the reactants apart. It's negative where the saddle lies below the gas's level.", "eV": {"r²SCAN+rVV10": 0.01, "CCSD(T) on a cluster": null, "HSE06-D3(BJ)": 0.06, "rev-vdW-DF2": 0.06, "RPBE": 0.51, "ωB97M-V on a cluster": null}, "agreement": "The slab's 3 methods with dispersion agree on the sign, and span 0.05 eV.", "zero_point_term_to_add_eV": {"r²SCAN+rVV10": -0.07}}, {"quantity": "reverse barrier", "definition": "The energy of the saddle less that of the path's end.", "eV": {"r²SCAN+rVV10": 3.21, "CCSD(T) on a cluster": null, "HSE06-D3(BJ)": 3.45, "rev-vdW-DF2": 3.05, "RPBE": 2.75, "ωB97M-V on a cluster": null}, "agreement": "The slab's 3 methods with dispersion span 0.40 eV, or 12% of r²SCAN+rVV10's value.", "zero_point_term_to_add_eV": {"r²SCAN+rVV10": -0.28}}, {"quantity": "largest rise", "definition": "Each method's own largest rise from one state to a later one, between the reactants and the products, among the states that it calculated. In r²SCAN+rVV10 it's from the adsorbed complex to the saddle.", "eV": {"r²SCAN+rVV10": 0.24, "CCSD(T) on a cluster": null, "HSE06-D3(BJ)": 0.34, "rev-vdW-DF2": 0.28, "RPBE": 0.51, "ωB97M-V on a cluster": null}, "agreement": "The slab's 3 methods with dispersion span 0.10 eV, or 42% of r²SCAN+rVV10's value.", "zero_point_term_to_add_eV": {"r²SCAN+rVV10": -0.11}}, {"quantity": "adsorption energy", "definition": "The energy of the adsorbed complex less that of the reactants apart. It's negative where the gas binds, before it reacts. Only places near the reacting sites were searched.", "eV": {"r²SCAN+rVV10": -0.23, "CCSD(T) on a cluster": -0.25, "HSE06-D3(BJ)": -0.27, "rev-vdW-DF2": -0.22, "RPBE": 0.09, "ωB97M-V on a cluster": -0.26}, "agreement": "The slab's 3 methods with dispersion agree on the sign, and span 0.05 eV, or 22% of r²SCAN+rVV10's value. RPBE, without dispersion, has the opposite sign to r²SCAN+rVV10.", "zero_point_term_to_add_eV": {"r²SCAN+rVV10": 0.04}}, {"quantity": "reaction energy", "definition": "The energy of the path's end less that of the reactants apart. It's negative where the step releases energy. The product is the minimum in which this path ends, and may not be the lowest.", "eV": {"r²SCAN+rVV10": -3.21, "CCSD(T) on a cluster": -3.17, "HSE06-D3(BJ)": -3.39, "rev-vdW-DF2": -2.99, "RPBE": -2.24, "ωB97M-V on a cluster": -3.32}, "agreement": "The slab's 3 methods with dispersion agree on the sign, and span 0.40 eV, or 12% of r²SCAN+rVV10's value. RPBE, without dispersion, has the same sign as r²SCAN+rVV10.", "zero_point_term_to_add_eV": {"r²SCAN+rVV10": 0.2}}], "rate_constants": {"about": "log₁₀ of rates in s⁻¹ over one saddle at one site, by harmonic transition-state theory. Each takes its method's energies, and r²SCAN+rVV10's quantum vibrations of the atoms that the zero-point terms cover, with those under 50 cm⁻¹ raised to that. The spread is that of the methods with dispersion. It isn't the whole error, since tunnelling, other paths, anharmonic motion and the other atoms' entropy are left out. None is given where a barrier is too low for the theory, or from a molecule that the method binds by under 3kT. They haven't been checked against measurements, and aren't rates of growth or etching.", "tables": [{"of": "From the gas over the saddle. It's for a free site and an ideal gas at 1 Torr, and holds while adsorbed molecules mostly desorb again. None is given where they would mostly fill the site.", "rates": [{"celsius": 700, "log10_per_second": {"r²SCAN+rVV10": 3.6, "HSE06-D3(BJ)": 3.3, "rev-vdW-DF2": 3.3, "RPBE": 1.0}, "spread_in_decades": 0.3}, {"celsius": 900, "log10_per_second": {"r²SCAN+rVV10": 3.7, "HSE06-D3(BJ)": 3.4, "rev-vdW-DF2": 3.5, "RPBE": 1.5}, "spread_in_decades": 0.3}, {"celsius": 1100, "log10_per_second": {"r²SCAN+rVV10": 3.8, "HSE06-D3(BJ)": 3.6, "rev-vdW-DF2": 3.6, "RPBE": 2.0}, "spread_in_decades": 0.2}]}, {"of": "Backwards from the path's end over the saddle.", "rates": [{"celsius": 700, "log10_per_second": {"r²SCAN+rVV10": -0.4, "HSE06-D3(BJ)": -1.6, "rev-vdW-DF2": 0.5, "RPBE": 2.0}, "spread_in_decades": 2.1}, {"celsius": 900, "log10_per_second": {"r²SCAN+rVV10": 2.4, "HSE06-D3(BJ)": 1.3, "rev-vdW-DF2": 3.1, "RPBE": 4.4}, "spread_in_decades": 1.8}, {"celsius": 1100, "log10_per_second": {"r²SCAN+rVV10": 4.3, "HSE06-D3(BJ)": 3.4, "rev-vdW-DF2": 4.9, "RPBE": 6.0}, "spread_in_decades": 1.5}]}]}, "notes": ["Where two minima follow each other on the path, the saddle between them wasn't located. They can differ in conformation or in bonding.", "CCSD(T) on a cluster gave no energy for the saddle and intermediate 1. A closed shell or a doublet on the cluster can't stand for the slab's spin.", "ωB97M-V on a cluster gave no energy for the saddle and intermediate 1. A closed shell or a doublet on the cluster can't stand for the slab's spin."], "states": {"about": "All of these are r²SCAN+rVV10's, unless a key names another method. An atom's number is its place in the cell, and a bonded neighbour is any atom within about 1.3 times the sum of the covalent radii, which at a saddle can be a mere contact. Energies count from the surface before the step, with any arriving gas far away. An imaginary wavenumber is from DFT's curvature along a direction that the optimiser's model gave, so its size is a lower limit. Stiff vibrations are the harmonic ones above 1300 cm⁻¹, of the atoms around the reacting bonds alone. Atoms' moments are Hirshfeld's. A slab's gap and edges are those of the whole thin slab at its k-points, surface states and underside included, so they aren't the material's own. Those points omit Γ, so they can overstate even the slab's gap, and serve only to compare states. Where a molecule has no bound empty level, its LUMO is a state of its box. The dipole is the whole cell's, and is positive where its positive end is on top.", "in_order": [{"state": "the surface before the step", "is": "a minimum", "stiff_vibrations_per_cm": [1385], "bonded_neighbours_Å": {"C6": "C7 1.39, C26 1.52, C22 1.52", "C7": "C6 1.39, C27 1.52, C23 1.52"}, "bader_charges_e": {"C6": -0.1, "C7": -0.1}, "gap_eV": {"r²SCAN+rVV10": 2.7, "HSE06-D3(BJ)": 3.6}, "band_edges_from_the_vacuum_eV": {"r²SCAN+rVV10": {"highest_filled": -4.63, "lowest_empty": -1.93}, "HSE06-D3(BJ)": {"highest_filled": -5.03, "lowest_empty": -1.43}}, "dipole_e_Å": -0.06}, {"state": "the arriving gas", "is": "a molecule of PH₃", "lengths_Å": {"P143–H144": 1.42}, "stiff_vibrations_per_cm": [2395, 2403, 2405], "bonded_neighbours_Å": {"P143": "H144 1.42, H145 1.42, H146 1.42", "H144": "P143 1.42"}, "bader_charges_e": {"P143": 1.52, "H144": -0.51}, "homo_lumo_gap_eV": {"r²SCAN+rVV10": 6.77, "HSE06-D3(BJ)": 6.92}}, {"state": "the adsorbed complex", "is": "a minimum off the path, the lowest that was found with the gas whole, which may lie at another site", "energy_eV": -0.23, "lengths_Å": {"P143–H144": 1.42, "P143–C7": 3.31, "P143–H137": 3.1}, "stiff_vibrations_per_cm": [1380, 2357, 2412, 2420], "bonded_neighbours_Å": {"C7": "C6 1.39, C27 1.52, C23 1.52", "H137": "C11 1.09", "P143": "H144 1.42, H146 1.42, H145 1.42", "H144": "P143 1.42"}, "bader_charges_e": {"C7": -0.1, "H137": -0.01, "P143": 1.53, "H144": -0.51, "sum over the atoms from the gas": -0.01}, "gap_eV": {"r²SCAN+rVV10": 2.59, "HSE06-D3(BJ)": 3.49}, "dipole_e_Å": -0.05}, {"state": "the path's start", "is": "a minimum", "energy_eV": -0.2, "lengths_Å": {"P143–C7": 4.65, "H144–C6": 2.5, "P143–H144": 1.42}}, {"state": "the saddle", "is": "a saddle", "energy_eV": 0.01, "lengths_Å": {"P143–C7": 3.9, "H144–C6": 1.49, "P143–H144": 1.61}, "angles_deg": {"H144–P143–C7": 22, "P143–H144–C6": 175}, "imaginary_wavenumber_per_cm": 1051, "stiff_vibrations_per_cm": [2371, 2382], "bonded_neighbours_Å": {"C6": "C7 1.46, C22 1.53, C26 1.54", "C7": "C6 1.46, C23 1.51, C27 1.51", "P143": "H146 1.42, H145 1.42, H144 1.61", "H144": "P143 1.61"}, "bader_charges_e": {"C6": -0.1, "C7": -0.08, "P143": 1.01, "H144": -0.02, "sum over the atoms from the gas": -0.04}, "moments_muB": {"cell": 0.0, "C7": 0.4, "P143": -0.26, "C6": -0.2}, "gap_eV": {"r²SCAN+rVV10": 1.76, "HSE06-D3(BJ)": 2.42}, "dipole_e_Å": -0.24}, {"state": "intermediate 1", "is": "a minimum", "energy_eV": -0.44, "lengths_Å": {"P143–C7": 4.58, "H144–C6": 1.1, "P143–H144": 2.62}, "stiff_vibrations_per_cm": [2368, 2379, 2914], "bonded_neighbours_Å": {"C6": "H144 1.10, C26 1.55, C22 1.55, C7 1.58", "C7": "C27 1.51, C23 1.51, C6 1.58", "P143": "H145 1.42, H146 1.42", "H144": "C6 1.10"}, "bader_charges_e": {"C6": 0.0, "C7": -0.09, "P143": 1.01, "H144": -0.01, "sum over the atoms from the gas": -0.03}, "moments_muB": {"cell": 0.0, "P143": -0.83, "C7": 0.64}, "gap_eV": {"r²SCAN+rVV10": 0.86, "HSE06-D3(BJ)": 1.47}, "dipole_e_Å": -0.05}, {"state": "the path's end", "is": "a minimum", "energy_eV": -3.21, "lengths_Å": {"P143–C7": 1.88, "H144–C6": 1.09, "P143–H144": 2.73}, "stiff_vibrations_per_cm": [2383, 2402, 3030], "bonded_neighbours_Å": {"C6": "H144 1.09, C26 1.54, C22 1.54, C7 1.64", "C7": "C23 1.56, C27 1.57, C6 1.64, P143 1.88", "P143": "H145 1.42, H146 1.42, C7 1.88", "H144": "C6 1.09"}, "bader_charges_e": {"C6": 0.01, "C7": -0.49, "P143": 1.46, "H144": -0.02, "sum over the atoms from the gas": 0.39}, "gap_eV": {"r²SCAN+rVV10": 4.54, "HSE06-D3(BJ)": 4.91}, "dipole_e_Å": -0.06}]}, "structures": {"about": "Positions in Å of the reacting groups and the atoms that hold them, with the vacuum along +z. The slab is periodic in its plane, so two bonded atoms may be printed a cell apart. The minima and saddles are r²SCAN+rVV10's.", "the path's start": "C6 4.34 3.77 12.05; C7 5.73 3.77 12.05; C22 3.86 2.49 11.40; C23 6.20 2.49 11.40; C26 3.86 5.06 11.40; C27 6.20 5.06 11.40; P143 2.72 3.87 15.60; H144 3.46 3.67 14.39; H145 3.80 3.42 16.41; H146 2.13 2.58 15.54", "the saddle": "C6 4.31 3.77 12.11; C7 5.76 3.77 12.06; C22 3.86 2.49 11.39; C23 6.21 2.49 11.39; C26 3.86 5.06 11.39; C27 6.21 5.05 11.39; P143 3.21 3.88 15.00; H144 3.72 3.81 13.48; H145 4.44 3.31 15.41; H146 2.57 2.62 14.93", "the path's end": "C6 4.19 3.78 12.17; C7 5.83 3.77 12.23; C22 3.86 2.50 11.38; C23 6.20 2.49 11.40; C26 3.86 5.05 11.38; C27 6.20 5.05 11.40; P143 6.33 3.84 14.04; H144 3.74 3.78 13.17; H145 7.34 2.85 14.09; H146 5.35 2.94 14.53"}, "notes_on_the_results": {"doubts": ["Another proposed path, which might be lower, came to nothing in DFT. It reacted in another way first."]}, "run_times": ["relaxations with the learned potential PET-MAD and D3(BJ) (142 atoms): 45 s on 8 vCPUs (AMD EPYC).", "search for the step's paths with the learned potential PET-MAD and D3(BJ) (146 atoms): 4,837 s on 16 vCPUs (AMD EPYC).", "r²SCAN+rVV10 relaxation in our DFT code, with the learned potential PET-MAD choosing the steps, 3 runs (142 to 146 atoms): 45 to 95 s each on 16 vCPUs (AMD EPYC, Intel Xeon).", "r²SCAN+rVV10 single point in our DFT code, with a search for lower electronic states, 12 runs (142 to 146 atoms): 54 to 388 s each on 16 vCPUs (AMD EPYC, AMD EPYC 9755, Intel Xeon, Intel Xeon 6975P-C, Intel Xeon Platinum 8259CL).", "r²SCAN+rVV10 relaxation of a molecule in our DFT code, with the learned potential PET-MAD choosing the steps, 2 runs (4 atoms): 12 to 22 s each on 8 vCPUs (AMD EPYC).", "r²SCAN+rVV10 single point of a molecule in our DFT code, with a search for lower electronic states (4 atoms): 16 s on 8 vCPUs (AMD EPYC).", "r²SCAN+rVV10 search for saddles and their ends in our DFT code, with the learned potential PET-MAD choosing the steps, 2 runs (146 atoms): 2,768 to 17,275 s each on 16 vCPUs (Intel Xeon).", "rev-vdW-DF2 single point of a molecule in our DFT code, with a search for lower electronic states (4 atoms): 9 s on 8 vCPUs (AMD EPYC).", "RPBE single point of a molecule in our DFT code, with a search for lower electronic states (4 atoms): 6 s on 8 vCPUs (AMD EPYC).", "HSE06-D3(BJ) single point of a molecule in our DFT code, with a search for lower electronic states (4 atoms): 10 s on 8 vCPUs (AMD EPYC).", "rev-vdW-DF2 single point in our DFT code, with a search for lower electronic states (142 atoms): 162 s on 16 vCPUs (Intel Xeon).", "RPBE single point in our DFT code, with a search for lower electronic states (142 atoms): 77 s on 16 vCPUs (AMD EPYC).", "HSE06-D3(BJ) single point in our DFT code, with a search for lower electronic states (142 atoms): 19 s on one H100.", "rev-vdW-DF2 single points on 4 structures in our DFT code, with a search for lower electronic states (146 atoms): 410 s on 16 vCPUs (Intel Xeon).", "RPBE single points on 4 structures in our DFT code, with a search for lower electronic states (146 atoms): 623 s on 16 vCPUs (Intel Xeon).", "HSE06-D3(BJ) single points on 4 structures in our DFT code, with a search for lower electronic states (146 atoms): 66 s on one H100.", "r²SCAN+rVV10 force constants by finite differences in our DFT code, 5 runs (142 to 146 atoms): 422 to 1,763 s each on 16 vCPUs (AMD EPYC, Intel Xeon, Intel Xeon 6975P-C).", "r²SCAN+rVV10 force constants by finite differences in our DFT code (4 atoms): 36 s on 8 vCPUs (AMD EPYC).", "single points of a molecule or a capped cluster in HSE06-D3(BJ), ωB97M-V, r²SCAN+rVV10, in a triple-zeta basis, in our DFT code, 4 runs (4 to 25 atoms): 3 to 40 s each on 8 vCPUs (AMD EPYC, AMD EPYC 9755, Intel Xeon).", "CCSD(T) of a molecule or a capped cluster in a triple-zeta basis, with MP2 in a quadruple-zeta one, in our DFT code (21 atoms): 399 s on 16 vCPUs (Intel Xeon).", "CCSD(T) of a molecule or a capped cluster in a triple-zeta basis, with MP2 in a quadruple-zeta one, in our DFT code (4 atoms): 3 s on 8 vCPUs (AMD EPYC).", "CCSD(T) of a molecule or a capped cluster in a triple-zeta basis, with MP2 in a quadruple-zeta one, in our DFT code, 2 runs (25 atoms): 78 to 98 s each on 32 vCPUs (AMD EPYC)."]}